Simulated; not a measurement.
{"film": "amorphous In₂O₃", "defect": "one H in an oxygen vacancy", "method": "Plane-wave PAW DFT in VASP 6.6.1, with the potentials In_d, Ga_d_GW, Zn, O and H, at 450 eV, in a periodic amorphous cell of about 72 metal atoms, made self-consistent at the one k-point (¼, ¼, ¼). Each run begins with a rough one in PBEsol, which in a charged cell gives a BRMIX warning, as it starts from neutral atoms. Every run is a single point at a structure that r²SCAN relaxed in our DFT code, in a cell that a learned potential had quenched. A defect's structure is a minimum from a search about one site. It needn't be the lowest there, nor its charge the stable one. The cell has one defect for about 100 O, and a uniform background cancels any charge. Its O are matched to the perfect film's by the least movement, which also names any vacant site, and a distance from the defect is from the nearest of that site and its H. r²SCAN and LAK are meta-GGAs, and HSE06 is a screened hybrid. A quadrupole coupling, as NMR sees it, is C_Q = eQV_zz/h, where V_zz is the largest principal value in size of the electric field gradient at the nucleus, with the atoms at rest and no spin. η is that tensor's asymmetry, from 0 to 1, and near 1 the sign of C_Q means little. Q is 2.85783 for ²H, −25.58 for ¹⁷O, 772 for ¹¹⁵In, 107 for ⁷¹Ga and 122 for ⁶⁷Zn, in mb (Pyykkö, Mol. Phys. 116, 1328, 2018), the last good to 8%. The cores are frozen, so their polarisation is left out. The atoms described are any H, any hydroxyl's O, the nearest metal to any H on metal and, where electrons are trapped, the nearby metal or pair of metals whose spheres gain most s electrons in r²SCAN. Beside an H, those must also match the metals that hold the electrons in our DFT code. If that leaves no O or no metal, the most changed one is added, which is that within 4 Å whose 1s level the defect moves most, up or down. In, Ga and Zn count as bonded to O within 2.65, 2.35 and 2.5 Å, and to H within 2.45, 2.2 and 2.25, and H to O within 1.3.", "film's_making": "The film is modelled by 7 cubic, periodic and stoichiometric cells of 180 atoms, with no surface and no hydrogen of their own. A learned potential cooled each from a melt, at 30 K/ps from 1,900 to 700 K, at no pressure. Most compositions were cooled more slowly, but those like this one then tend to crystallise. 5 more of this film's cells were dropped for beginning to crystallise. r²SCAN relaxed the cells to zero pressure, though a cube keeps a shear stress of about 1 GPa, and aged them: it put a vacancy (neutral, and +2) or a proton at each O, or a hydride beside each metal atom, relaxed, undid that and relaxed again, and kept any form that was over 0.04 eV lower with no O–O or metal–metal bond. A wider search can still find lower ones. A sputtered or ALD film isn't made so, and its structure may differ.", "known_errors": "Against PySCF's r²SCAN with all electrons in 11 small molecules, the gradients at In, Ga and Zn were on average 10 to 12% too small with the usual potentials, and 2 to 4% with semicore ones, which free the next s and p shells. With either they were about 4% too small at O, and 3% too large at H. In four cells of amorphous InGaZnO₄, semicore potentials raised In's by 10%, Ga's by 9% and Zn's by 4%. No value here is corrected for that. In five defects' cells with the usual potentials, a cutoff of 600 eV or four k-points moved an element's in r²SCAN by under 1% on average. No larger cell was tried, and no second code has repeated a film.", "lab_check": "Against seven measured couplings of Zn, Ga and O in crystalline oxides and hydroxides, r²SCAN's median miss was 20%, which misses our bar of 15%, LAK's 20% and HSE06's 18%. r²SCAN's were 20 to 26% too small at three Ga, 43% at the one Zn, and up to 17% too large at three O. With semicore potentials, which we tried afterwards, its median miss was 18%. We found none at In or H, or in a film.", "series": "Quadrupole couplings: single H atoms in oxygen vacancies in amorphous In₂O₃", "cell": {"name": "cell 7, site 129", "atoms_with_no_defect": "In72 O108", "side_Å": 13.59, "film's_density_g/cm³": 6.77}, "charge": "+1", "hydrogen_is": "H on metal", "metals_about_the_vacant_site_in_the_perfect_film": "In4", "atoms_within_4_Å_of_the_defect_or_described_below,_by_their_numbers_in_this_cell,_xyz_in_Å": "the vacant site: 0.32 -0.12 -0.02; H 179: 0.00 0.00 0.00; In 11: -1.21 -0.55 1.37; In 55: -0.67 -0.66 -1.85; In 31: 2.03 1.25 -0.88; In 13: 1.56 -2.26 0.15; O 116: 0.91 0.48 -2.45; O 145: 0.47 -1.92 1.88; O 175: -2.23 -1.41 -0.54; O 76: 2.94 -0.79 -0.48; O 139: 0.40 -2.48 -1.55; O 150: -0.83 1.36 2.33; O 169: 2.43 1.32 1.19; O 161: -2.06 1.06 -1.98; O 75: 0.78 3.03 -0.71; In 24: -1.19 2.88 -1.28; O 144: -3.16 0.42 1.24; In 2: 1.22 1.99 2.68; In 1: -3.70 0.22 -0.80; In 60: 4.06 -0.06 1.23; O 104: -1.92 -1.29 3.24", "nuclei": [{"nucleus": "²H of atom 179", "is": "an H on metal", "neighbours_(and_how_many_O_each_metal_has)": "In at 1.91 Å (5 O), In at 2.08 Å (5 O); nearest O at 2.65 and 2.69 Å", "C_Q_MHz": {"r²SCAN": 0.032, "LAK": 0.033, "HSE06": 0.033}, "η": {"r²SCAN": 0.63, "LAK": 0.63, "HSE06": 0.64}}, {"nucleus": "¹⁷O of atom 116", "is": "the most changed O within 4 Å", "neighbours_(and_how_many_O_each_metal_has)": "In at 2.04 Å (5 O), In at 2.06 Å (6 O), In at 2.07 Å (5 O)", "from_the_defect_Å": 2.57, "in_the_perfect_film": "In at 2.01 Å (6 O), In at 2.05 Å (6 O), In at 2.11 Å (6 O)", "moved_from_there_Å": 0.13, "in_the_perfect_film_in_r²SCAN": {"C_Q_MHz": 5.12, "η": 0.34}, "C_Q_MHz": {"r²SCAN": 5.65, "LAK": 5.12, "HSE06": 5.96}, "η": {"r²SCAN": 0.28, "LAK": 0.31, "HSE06": 0.27}}, {"nucleus": "¹¹⁵In of atom 11", "is": "the nearest metal to an H on metal", "neighbours": "O at 2.13, 2.17, 2.19, 2.22 and 2.33 Å; H at 1.91 Å; nearest metal In at 3.25 Å", "from_the_defect_Å": 1.91, "in_the_perfect_film": "O at 2.09, 2.13, 2.19, 2.20, 2.28 and 2.37 Å; nearest metal In at 3.26 Å", "moved_from_there_Å": 0.06, "in_the_perfect_film_in_r²SCAN": {"C_Q_MHz": -224, "η": 0.5}, "C_Q_MHz": {"r²SCAN": -153, "LAK": -153, "HSE06": -160}, "η": {"r²SCAN": 0.79, "LAK": 0.78, "HSE06": 0.79}}], "other_atoms_within_4_Å": {"columns": "the atom (and its neighbours), its distance from the defect in Å, C_Q in MHz in the perfect film in r²SCAN, the same here in r²SCAN, LAK and HSE06, and η here in r²SCAN", "rows": ["In 55 (5 O and 1 H, was 6 O) 2.08 146 157 -154 164 0.97", "In 31 (5 O, was 6 O) 2.36 92 124 124 134 0.94", "In 13 (5 O) 2.48 -151 -167 -165 -175 0.98", "O 145 (In4) 2.62 -1.72 -1.80 -1.67 -1.91 0.95", "O 175 (In4) 2.69 -1.87 -1.79 -1.66 -1.92 0.72", "O 76 (In4) 2.75 -1.37 -2.03 -1.95 -2.06 0.84", "O 139 (In3) 2.81 5.11 5.18 4.68 5.56 0.89", "O 150 (In4) 2.83 1.10 1.33 1.22 1.39 0.52", "O 169 (In3) 2.83 4.35 4.85 4.40 5.19 0.60", "O 161 (In4) 3.04 1.55 1.31 1.22 1.37 0.83", "O 75 (In3) 3.21 5.55 5.81 5.35 6.12 0.32", "In 24 (4 O) 3.37 259 272 267 286 0.82", "O 144 (In4) 3.43 1.34 1.21 1.15 1.26 0.80", "In 2 (5 O) 3.55 275 233 230 245 0.39", "In 1 (6 O) 3.79 167 171 169 180 0.15", "In 60 (6 O) 3.95 -118 -97 -95 -100 0.49", "O 104 (In4) 3.98 -2.15 -2.10 -1.95 -2.25 0.84"]}, "run_times": ["r²SCAN ground state, with core levels and field gradients, in VASP, 2 runs (180 atoms): 506 to 649 s each on 16 vCPUs (Intel Xeon).", "LAK ground state, with core levels and field gradients, in VASP (180 atoms): 956 s on 16 vCPUs (Intel Xeon).", "HSE06 ground state, with core levels and field gradients, in VASP (180 atoms): 3,780 s on 16 vCPUs (AMD EPYC)."]}